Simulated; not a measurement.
{"formula": "Rb2Np3RuO12", "space_group": "P-1", "property": "Mössbauer parameters", "of": {"nucleus": "99Ru"}, "method": {"name": "r²SCAN", "program": "dft", "known_error": "In our tests its isomer shifts missed 11 measured ones by 0.06 mm/s on average, of a range of 1.9."}, "notes": ["The parameters are for atoms at rest. Velocities are for the γ ray of 89.4 keV. They are calculated without the U, on the structure and in the magnetic order that r²SCAN+U gave. The coupling is eQVzz, for the excited level's tabulated quadrupole moment Q of +231 mb (Stone, IAEA, INDC(NDS)-0833, 2021).", "The hyperfine field rests on the calculated magnetic order, leaves out its orbital and dipolar parts, which can be as large, and isn't given as a value. In our tests on two oxides, with parallel spins, it was 0.9 and 2.9 times the measured one.", "The isomer shift is against Ru metal, from the density at the nucleus by a straight line that is fitted to the measured shifts of 11 sites. Four of those are complex ions, which we calculated in salts of our own choice. We haven't compared this nucleus's calculated couplings with measured ones.", "Spin–orbit coupling is left out, which can move the gradients at and beside Np. In our tests it moved some heavy elements' by next to nothing, and Bi's in Bi₂Se₃ by over half.", "The gradients are those of the magnetic state, whose order, uneven filling of the orbitals or slight distortion can give a site a gradient or an asymmetry that the structure's symmetry forbids.", "The gradient at Ru depends on how its open d shell is filled, which spin–orbit coupling, left out here, can change. In our tests on four salts of Fe with nearly degenerate d orbitals, the splittings were mostly 1.6 to 3 times too large.", "The remaining notes are on the crystal's structure and ground state.", "The ground state's moments on neptunium are the spins alone, without the orbital moments that spin–orbit coupling brings. The real moments on neptunium, and their order, may be quite different, or they may vanish.", "With spin–orbit coupling a gap in r²SCAN+U is usually too narrow, so it needn't be nearer the real one than the gap without.", "The magnetic orders were compared without spin–orbit coupling, which is strong on Ru, and can change which is lowest.", "r²SCAN+U can choose the wrong magnetic order, or give one to a crystal that really has none."], "caution": "The crystal's structure or ground state is in some doubt; see the notes after the results.", "structure": {"cell": {"a": 7.449, "b": 7.451, "c": 7.479, "alpha": 63.16, "beta": 63.05, "gamma": 63.4}, "sites": [["Rb", "2i", 0.1173, 0.6442, 0.6435], ["Np", "1a", 0, 0, 0], ["Np", "1e", 0.5, 0.5, 0], ["Np", "1f", 0.5, 0, 0.5], ["Ru", "1d", 0.5, 0, 0], ["O", "2i", 0.1661, 0.0523, 0.6878], ["O", "2i", 0.192, 0.662, 0.0652], ["O", "2i", 0.1943, 0.0752, 0.0445], ["O", "2i", 0.4268, 0.9489, 0.2937], ["O", "2i", 0.4404, 0.3013, 0.3464], ["O", "2i", 0.4433, 0.3081, 0.9344]], "relaxed_in": "r²SCAN+U (U = 1 eV on Np)", "starting_structure": "a calculated one from the Alexandria database"}, "values": {"sites": {"Ru": {"isomer_shift_mm_per_s": -0.19, "quadrupole_coupling_mm_per_s": 0.63, "Vzz_1e21_V_per_m2": 8.19, "asymmetry": 0.15, "Vzz_axis": "towards a neighbouring O", "contact_hyperfine_field_T": null}}}, "ground_state": {"method": "r²SCAN+U", "program": "dft", "energy_above_hull_meV_per_atom": 54, "magnetic_order": "ferrimagnetic", "kind_of_order_is_decided_in_this_method": false}, "notes_on_the_results": {"notes": ["At Ru the calculation gives a contact hyperfine field of −35.2 T, counted as positive along the crystal's net spin moment.", "By Löwdin's projections, Ru's d orbitals hold 6.11 electrons, and dxy + dx²−y² − (dxz + dyz)/2 − dz² is +0.53, with z along the axis of Vzz. These counts move charge from anions to cations, so they compare only between sites with like neighbours, and to about 0.03 electron. A positive imbalance makes Vzz more positive, but uneven p orbitals, which aren't counted, often outweigh it.", "The remaining notes are on the crystal's structure and ground state.", "The crystal's relaxation began in space group R-3m with 18 atoms in the primitive cell, and didn't keep that symmetry.", "The magnetic order is undecided, since the order that was lowest in rougher runs has no final run on this structure.", "The pattern of the opposed spins is in doubt, since the order that was lowest in rougher runs seems to lack a change of structure by which the ground state gained.", "The electrons with a U may settle in several states, and this is the lowest that a search found in this cell.", "The crystal has moments on Ru, which has no U, and in our tests on such compounds the gap in r²SCAN+U was typically a third of HSE06's."]}, "run_times": {"this_property": ["r²SCAN single point, 3 runs (18 atoms, spin-polarised): from 34 s to 83 s (both of those: 5×5×5 k-mesh) on 16 vCPUs, summing to 2.5 min.", "r²SCAN single point with electric field gradients (18 atoms, 5×5×5 k-mesh, spin-polarised): 2.2 min on 16 vCPUs (Intel Xeon).", "Together these used 77 vCPU-minutes."]}}